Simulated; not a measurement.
{"formula": "Cs2OsBr6", "space_group": "Fm-3m", "property": "magnetocrystalline anisotropy and orbital moments", "method": {"name": "r²SCAN with spin–orbit coupling, by second variation with a local stand-in for r²SCAN's exchange–correlation kernel in the spins' response", "program": "dft", "known_error": "On insulators with first-row d³ or high-spin d⁵ ions in our tests, it missed the measured anisotropy by up to 0.35 meV per magnetic atom."}, "notes": ["These values belong to the calculated collinear order, which may well not be the real one, and another order would have others.", "The finest k-mesh has 1,000 points, with 164 empty bands and a smearing of 0.1 eV.", "By its cubic symmetry the crystal has no anisotropy of second order.", "The remaining notes are on the crystal's structure and ground state.", "Without a U, the gap in r²SCAN+rVV10 of a compound with moments on an open d shell can be several times too narrow.", "r²SCAN+rVV10 can choose the wrong magnetic order, or give one to a crystal that really has none."], "caution": "Some of these results are doubtful; see the notes after them.", "structure": {"cell": {"a": 10.579}, "sites": [["Cs", "8c", 0.25, 0.25, 0.25], ["Os", "4a", 0, 0, 0], ["Br", "24e", 0.2362, 0, 0]], "relaxed_in": "r²SCAN+rVV10", "starting_structure": "a calculated one, made by putting other elements into a structure from the Materials Project or the Crystallography Open Database and relaxing it with the learned potential PET-OMat"}, "values": {"anisotropy_constant_MJ_per_m3": null}, "ground_state": {"method": "r²SCAN+rVV10", "program": "dft", "energy_above_hull_meV_per_atom": 0, "magnetic_order": "ferromagnetic"}, "notes_on_the_results": {"notes": ["The cell in which it was calculated lacks the crystal's cubic symmetry, so the constant below is only that cell's error, and isn't given as a value.", "None of the figures below is given as a value, since r²SCAN loses the gap that the crystal has in its ground state.", "Spin–orbit coupling is added to the collinear state by second variation. In r²SCAN the spin moments within atomic spheres are Os 1.25, Br 0.05 μB. The net spin moment gives μ₀M = 0.08 T.", "The easy axis comes out as [1 −1 −1]. Spins at right angles to it, along [110], cost 0.283 meV per magnetic atom more, so K = 0.153 MJ/m³, to within about 0.036 from the k-points and their smearing. The order has less symmetry than the crystal, and these directions are for one of its domains.", "Orbital moments within atomic spheres, in second variation, with the spins along [1 −1 −1] and then along [110], and positive where parallel to the atom's spin: Os 0.470 and 0.464; Br 0.019 and 0.020 μB.", "The remaining notes are on the crystal's structure and ground state.", "The ground state leaves out spin–orbit coupling, which is strong on Os, and can change or remove the moments, and with them the order and any gap.", "By the formula's charges, its Os has four 5d electrons, and in an octahedron spin–orbit coupling usually leaves such an ion with no moment (J = 0). So the real crystal may well have no moments on Os, and no order of them. In our tests K₂OsBr₆ and Ba₂YIrO₆ kept their moments even with the coupling, though both are really non-magnetic (Warzanowski et al., doi:10.1103/PhysRevB.108.125120, 2023; and Hammerath et al., arXiv:1707.06027, 2017)."]}, "run_times": {"this_property": ["r²SCAN single point with force-theorem magnetic anisotropy, 2 runs (9 atoms, spin-polarised): 68 s (4×4×4 k-mesh) and 78 s (5×5×5 k-mesh) on 4 vCPUs (Intel Xeon).", "r²SCAN single point with force-theorem magnetic anisotropy (9 atoms, 5×5×5 k-mesh, 10×10×10 k-mesh for the non-self-consistent bands, spin-polarised): 2.3 min on 16 vCPUs (Intel Xeon).", "pymatgen, Ewald sums of magnetic dipoles: 1 s on 4 vCPUs (AMD EPYC).", "Together these used 47 vCPU-minutes."]}}